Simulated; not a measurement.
{"formula": "Zr2Ni3Zn9", "space_group": "C2/c", "property": "Bader charges", "method": {"name": "r²SCAN, with Bader's analysis of the density", "program": "our DFT code", "known_error": "In our tests on over 100 crystals, our DFT code's and VASP's mean charges of an element differed by 0.01 e in the median, and by about 0.3 e at most, in perchlorates, where our DFT code's match a calculation with all the electrons."}, "notes": ["Sites are numbered by element in the order of the structure's list, and are given only where an element's atoms differ by 0.05 e or more.", "A Bader charge is not an oxidation state: in a salt it's usually smaller, and in an alloy it also counts how the atoms share the space.", "Our own script averages the atoms' charges, and gives any maximum of the density on a bond between two like atoms of a non-metal or metalloid to those atoms.", "Electrons between the atoms, as in an electride, count as an atom's unless the density has a maximum there."], "values": {"mean_charges_e": {"Zr": 1.54, "Ni": -0.56, "Zn": -0.15}, "charges_of_unlike_sites_e": {"Zn1": -0.15, "Zn2": -0.18, "Zn3": -0.07, "Zn4": -0.16, "Zn5": -0.2}, "mean_basin_volumes_Å3": {"Zr": 14.9, "Ni": 13.9, "Zn": 14.2}}, "structure": {"cell": {"a": 12.622, "b": 7.089, "c": 9.922, "beta": 115.79}, "sites": [["Zr", "8f", 0.167, 0.0788, 0.2422], ["Ni", "4c", 0.25, 0.25, 0], ["Ni", "8f", 0.0879, 0.2238, 0.5012], ["Zn", "4e", 0, 0.3441, 0.25], ["Zn", "8f", 0.0576, 0.0965, 0.9148], ["Zn", "8f", 0.1005, 0.4178, 0.057], ["Zn", "8f", 0.1124, 0.3156, 0.7442], ["Zn", "8f", 0.2191, 0.4142, 0.4275]], "relaxed_in": "r²SCAN", "starting_structure": "a calculated one from the Alexandria database"}, "ground_state": {"method": "r²SCAN", "program": "our DFT code", "energy_above_hull_meV_per_atom": 32, "magnetic_order": "none"}, "run_times": {"this_property": ["Our DFT code, r²SCAN single point with Bader charges (28 atoms, 240 k-points): 62 s on 16 vCPUs (AMD EPYC)."]}}